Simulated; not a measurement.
{"formula": "C2H3ClCuN", "space_group": "Pnma", "property": "point defect", "of": {"defect": "H vacancy", "site": ["H", "4c", 0.2009, 0.25, 0.4331]}, "method": {"name": "r²SCAN+rVV10 supercell at one k-point, searched from several starting structures in PBEsol, corrected for its size, and set against HSE06's band edges", "program": "VASP 6.6.1, with our DFT code for the band edges and the permittivity, and pydefect 0.10.1 for the correction"}, "notes": ["The remaining notes are on the crystal's structure and ground state.", "r²SCAN binds monovalent Cu in halides too weakly against divalent Cu and the metal, by 0.3 to 0.5 eV for each Cu atom in our tests against measurement. So it makes the real CuCl, CuBr and CuI unstable, and halides with less Cu too stable.", "r²SCAN+rVV10 puts Cu's and Ag's filled d levels too high, so such a compound's gap is typically 0.6 to 1.1 eV too narrow, and can close."], "caution": "Some of these results are doubtful; see the notes after them.", "structure": {"cell": {"a": 8.479, "b": 3.805, "c": 11.948}, "sites": [["Cu", "4c", 0.1189, 0.25, 0.0618], ["C", "4c", 0.1307, 0.25, 0.3564], ["C", "4c", 0.4653, 0.25, 0.1171], ["N", "4c", 0.3329, 0.25, 0.094], ["H", "4c", 0.2009, 0.25, 0.4331], ["H", "8d", 0.1606, 0.0195, 0.3067], ["Cl", "4c", 0.0231, 0.25, 0.874]], "relaxed_in": "r²SCAN+rVV10", "starting_structure": "a measured one from the Crystallography Open Database"}, "values": {"host_band_gap_eV": 4.27, "stable_charges": [0, -1], "further_charges_may_be_stable": true, "transition_levels": [{"charges": "0/-1", "above_valence_band_eV": null, "below_conduction_band_eV": null}], "formation_energy_with_fermi_level_at_valence_band_top_eV": {"0": null, "-1": 2.07}, "formation_energy_with_fermi_level_in_mid_gap_eV": -0.07, "growth_for_these_energies": {"chemical_potentials_from_elements_at_0_K_eV": {"H": -0.74}, "in_equilibrium_with": ["the phases into which the crystal would decompose, in its place", "elemental Cu", "solid Cu₃Cl₄ from OQMD", "solid NH₄Cl from the Materials Project"]}}, "ground_state": {"method": "r²SCAN+rVV10", "program": "our DFT code", "energy_above_hull_meV_per_atom": 254, "magnetic_order": "none"}, "notes_on_the_results": {"notes": ["The perfect crystal gains by a distortion that a defect or a carrier set off in another calculation, so it is probably unstable at 0 K, and these numbers are for the undistorted form.", "Charges from +3 to −1 were calculated, in a supercell of 128 atoms whose images lie 11.4 Å apart. There, at one mean-value k-point, away from Γ, VASP relaxed eleven defect structures with PBEsol, and then, with r²SCAN+rVV10, the best at each charge that the defect held. A relaxation stops, often at its first step in the second functional, once it is predicted to gain under 4 meV more in the first or 8 meV in the second, and that gain is counted. One that runs out of steps may have up to 50 meV left. The size correction (after Kumagai and Oba) uses a static permittivity taken as 4.1 to 8.5 by axis. In our DFT code's perturbation theory with r²SCAN a polar vibration is imaginary, at 115i cm⁻¹, so the crystal has no static permittivity of its own, and that vibration is taken as real and very soft. Of two sites it is on the one that is lowest at a charge of +1, by 0.60 eV in PBEsol. Its other charges were started only there, and on another site its levels may differ.", "Aligned by the mean electrostatic potential, HSE06's valence-band top lies 0.92 eV below r²SCAN+rVV10's, and its conduction-band bottom 0.40 eV above r²SCAN+rVV10's, whose gap is 2.95 eV with the supercell's settings. Unless it is said below, a deep level stays put while those edges move, so its depth changes by that edge's shift.", "The level (0/−1) isn't settled: at a charge of 0, not every starting structure settled in the search for a distortion that traps its hole. It isn't known whether the defect can turn positive.", "At a charge of −1, one Cu atom nearby moves 1.6 Å towards the site, and then has 1 N at 1.88 Å and 1 C at 1.99 Å.", "By these energies the crystal can't form from Cl₂, H₂ and N₂ at 1000 K and 1 bar (−1.20 eV for Cl, −0.71 eV for H and −1.03 eV for N), so, of the growths that its competing phases allow, the one that needs the least of those gases is taken, whether or not it is the best. These energies put the crystal 252 meV per atom above its competing phases of other formulas, so it is taken as level with them, which narrows the chemical potentials' range or fixes them.", "These further numbers aren't settled. A state at a charge of 0 isn't counted, since a carrier might trap itself more deeply. If it is counted, then by r²SCAN+rVV10's own states, at +1, 0 and −1, (0/−1) lies 0.68 eV above the valence-band top. A carrier in a wide orbital is counted from its band edge there, and moves with it from r²SCAN to HSE06. The energy of so spread a hole depends on the cell. At its one k-point, the perfect crystal's highest filled level lies 0.05 eV below the valence-band top. At a charge of 0 the search for a trapped hole found one that is bound by 1.71 eV, but without the hole that structure relaxes in PBEsol to 0.19 eV below the counted one at −1. The distortion that traps the hole costs 0.52 eV, so that its light would peak at 2.04 eV.", "These numbers aren't settled, and are only for information. With the Fermi level at the valence-band top, the formation energy came out at 1.82 eV or less at a charge of 0. A bound isn't a run's energy, but that of the next charge with a weakly bound carrier added.", "With the Fermi level less than 2.20 eV below the conduction-band bottom its energy is below zero, so it would form until it had pushed the Fermi level back. No growth is in equilibrium with so unstable a crystal. Its own atoms' chemical potentials are on average 0.25 eV higher than those that are used, and one element's may be many times that, which would shift the formation energies, but not the levels.", "Only the nearest neighbours are listed, so longer bonds may be left out. HSE06 often makes so wide a gap too narrow, by a few tenths of an eV or, in the widest, by over 2 eV, so levels may lie further from one edge or both than is given, and one just inside the true gap may be missed. The edges' error also passes into the formation energies of charged states, and of those with a shallow or localised carrier.", "The remaining notes are on the crystal's structure and ground state.", "Its volume ends 8% smaller than in the measured structure from which it began. The calculation leaves out thermal and zero-point expansion."], "on_the_method": {"known_error": "This sort of defect wasn't checked systematically, but donors' levels deeper than 0.1 eV were 0.4 eV from measured ones on average, and anion vacancies' 0.6 eV; formation energies were 0.5 eV off for Schottky and Frenkel pairs, nearly all in halides, and a like calculation of neutral oxygen vacancies was 0.8 eV off."}}, "run_times": {"this_property": ["Our DFT code, r²SCAN single point (32 atoms, 24 k-points): 11 s on 4 vCPUs (AMD EPYC).", "Our DFT code, r²SCAN single point (32 atoms, 120 k-points): 9 s on 16 vCPUs (AMD EPYC).", "Our DFT code, r²SCAN single point with band energies, 3 runs (32 atoms, 24 k-points): from 6 s (bands at 18 k-points) to 14 s (bands at 53 k-points) on 16 vCPUs (AMD EPYC), summing to 28 s.", "Our DFT code, HSE06 single point with band energies (32 atoms, 30 k-points, bands at 3 k-points): 2.2 min on 16 vCPUs (AMD EPYC).", "Our DFT code, r²SCAN single point with band energies (32 atoms, 48 k-points, bands at 4 k-points): 23 s on 4 vCPUs (AMD EPYC).", "Our DFT code, r²SCAN DFPT Γ-point phonons, permittivity and Born charges with their ground state (32 atoms, 24 k-points, further k-points of its own for the field's response): 79 s on 16 vCPUs (AMD EPYC).", "pydefect, finite-size charge corrections, 27 runs: 2 to 10 s each on 4 vCPUs, summing to 2.5 min.", "Its runs, timed or not, include those on the perfect crystal, and any on an element, but not those behind its hull of competing phases."]}}